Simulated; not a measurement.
{"formula": "Ti4Fe3Co2", "space_group": "P-3m1", "property": "relaxed structure and formation energy", "method": {"name": "r²SCAN", "program": "dft", "known_error": "On magnetic metals in our tests, it missed measured formation enthalpies by 0.08 eV per atom and volumes by 2% on average. Its competing phases and elements may have used any of our builds. Put on one zero, their energies agreed within 0.13 meV per atom in nine of ten, but about one magnetic run in fifty ended in another state."}, "notes": ["A learned potential took the relaxation's first steps, and DFT finished it. No distortion of lower symmetry was looked for, except any that an order of spins or orbitals brings, so the crystal may be unstable against one.", "The hull is built from a list of measured and predicted phases of these elements, in the same method. Most of those were relaxed by a learned potential and then loosely by DFT, which in a few left the potential's cell as it was.", "In our tests the cohesive energies of 22 transition metals missed by 0.4 eV per atom on average, and a compound carries its elements' errors in proportion.", "The states at the Fermi level are averaged over about 0.1 eV.", "A label such as Ti1 counts that element's sites, in the structure's order.", "The formation energy is relative to ω-Ti (lower in r²SCAN than its usual form), ferromagnetic bcc Fe and ferromagnetic fcc Co (lower in r²SCAN than its usual form).", "Our list of phases has no other structure of this formula, so none was compared.", "r²SCAN puts the magnetic metals Cr, Fe and Co too low in energy beside many of their compounds, so one that has been made can seem unstable, most of all where that element is among its competing phases. In our tests, the formation energies of CoSb, Co₂P, Zr₂Co, HfCo₂, FeGe, FeSi and Cr₃Si lay about 0.1 to 0.2 eV per atom above measured ones, but those of Pt's alloys with Cr or Fe (CrPt₃, FePt, FePt₃ and Fe₃Pt) lay about as far below.", "r²SCAN can give a metal moments that are too large, or that the real one lacks, and can choose the wrong order."], "values": {"formation_energy_eV_per_atom": -0.26, "energy_above_hull_meV_per_atom": 49, "cohesive_energy_eV_per_atom": 4.95, "band_gap_eV": 0.0, "states_at_fermi_level_per_eV_per_atom": 0.41, "unenhanced_sommerfeld_coefficient_mJ_per_K2_per_mol_of_atoms": 0.96, "density_g_per_cm3": 6.63, "volume_Å3_per_atom": 13.27, "magnetic_order": "ferrimagnetic", "kind_of_order_is_decided_in_this_method": true, "net_moment_μB_per_formula_unit": 5.36, "dimensions_of_bonding": 3, "is_polar": false, "nearest_neighbours_Å": {"Fe–Co": 2.51, "Ti–Co": 2.55, "Ti–Fe": 2.56}, "neighbours": {"Ti1": "3 Co at 2.55 Å, 7 Fe (1 at 2.57, 3 at 2.62 and 3 at 2.96 Å) and 4 Ti (1 at 2.72 and 3 at 2.97 Å)", "Ti2": "4 Fe (3 at 2.56 and 1 at 2.74 Å), 4 Co (3 at 2.59 and 1 at 2.60 Å) and 6 Ti (3 at 2.94 and 3 at 2.97 Å)", "Fe1": "8 Ti (6 at 2.56 and 2 at 2.57 Å) and 6 Co at 2.99 Å", "Fe2": "4 Co (1 at 2.51 and 3 at 3.03 Å), 3 Fe at 2.52 Å and 7 Ti (3 at 2.62, 1 at 2.74 and 3 at 2.96 Å)", "Co": "7 Fe (1 at 2.51, 3 at 2.99 and 3 at 3.03 Å) and 7 Ti (3 at 2.55, 3 at 2.59 and 1 at 2.60 Å)"}, "lowest_mixture_of_other_formulas": [{"formula": "Ti3FeCo2", "space_group": "P-3m1", "share_of_atoms": 0.667, "formation_energy_eV_per_atom": -0.355, "structure_is_from": "Alexandria"}, {"formula": "TiFe2", "space_group": "Fd-3m", "share_of_atoms": 0.333, "formation_energy_eV_per_atom": -0.218, "structure_is_by_analogy": true}], "energy_above_that_mixture_meV_per_atom": 49}, "structure": {"cell": {"a": 4.193, "c": 7.847}, "sites": [["Ti", "2c", 0, 0, 0.3269], ["Ti", "2d", "1/3", "2/3", 0.1068], ["Fe", "1a", 0, 0, 0], ["Fe", "2d", "1/3", "2/3", 0.4563], ["Co", "2d", "1/3", "2/3", 0.7759]], "relaxed_in": "r²SCAN", "before_relaxation": {"source": "a calculated one from the Alexandria database", "space_group": "P-3m1", "cell": {"a": 4.168, "c": 7.809}, "sites": [["Ti", "2c", 0, 0, 0.3293], ["Ti", "2d", "1/3", "2/3", 0.1085], ["Fe", "1a", 0, 0, 0], ["Fe", "2d", "1/3", "2/3", 0.4513], ["Co", "2d", "1/3", "2/3", 0.7795]]}}, "notes_on_the_results": {"notes": ["The TiFe₂ in the mixture lies 7 meV per atom below a measured form, which is in space group P6_3/mmc (COD 1539904)."]}, "run_times": {"relaxation_and_ground_state": ["The learned potential PET-OMat, first guess at the structure, which DFT may not use (9 atoms): 7 s on 4 vCPUs (AMD EPYC).", "r²SCAN single point, 4 runs (9 atoms, spin-polarised): from 25 s (108 k-points) to 7.5 min (405 k-points, light settings) on 4 vCPUs (AMD EPYC), summing to 9.6 min.", "r²SCAN single point (18 atoms, 225 k-points, spin-polarised, light settings): 98 s on 16 vCPUs (AMD EPYC).", "r²SCAN relaxation, 2 runs (spin-polarised, 6 steps): 12 s (9 atoms, 405 k-points) and 38 s (18 atoms, 200 k-points) on 16 vCPUs (AMD EPYC).", "r²SCAN single point, 12 runs (9 atoms, light settings): from 10 s (450 k-points) to 49 s (450 k-points, spin-polarised) on 4 vCPUs (AMD EPYC), summing to 4.6 min.", "r²SCAN single point, 13 runs (spin-polarised): from 8 s (18 atoms, 225 k-points, light settings) to 60 s (36 atoms, 144 k-points, light settings) on 16 vCPUs (AMD EPYC), summing to 5.4 min.", "r²SCAN single point with band energies (9 atoms, 972 k-points, bands at 202 k-points, spin-polarised): 13 s on 16 vCPUs (AMD EPYC).", "Together these used 3.1 vCPU-hours."]}}